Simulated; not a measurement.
{"formula": "Sc4Mg5Zr", "space_group": "P4/mmm", "property": "Bader charges", "method": {"name": "r²SCAN, with Bader's analysis of the density", "program": "our DFT code", "known_error": "In our tests on over 100 crystals, our DFT code's and VASP's mean charges of an element differed by 0.01 e in the median, and by about 0.3 e at most, in perchlorates, where our DFT code's match a calculation with all the electrons."}, "notes": ["Sites are numbered by element in the order of the structure's list, and are given only where an element's atoms differ by 0.05 e or more.", "A Bader charge is not an oxidation state: in a salt it's usually smaller, and in an alloy it also counts how the atoms share the space.", "Our own script averages the atoms' charges, and gives any maximum of the density on a bond between two like atoms of a non-metal or metalloid to those atoms.", "Electrons between the atoms, as in an electride, count as an atom's unless the density has a maximum there."], "caution": "The crystal's structure or ground state is in some doubt; see the notes after the results.", "structure": {"cell": {"a": 3.556, "c": 18.16}, "sites": [["Sc", "2g", 0, 0, 0.1008], ["Sc", "2g", 0, 0, 0.3049], ["Mg", "1c", 0.5, 0.5, 0], ["Mg", "2h", 0.5, 0.5, 0.2028], ["Mg", "2h", 0.5, 0.5, 0.4028], ["Zr", "1b", 0, 0, 0.5]], "relaxed_in": "r²SCAN", "starting_structure": "a calculated one from the Alexandria database"}, "values": {"mean_charges_e": {"Sc": 0.94, "Mg": -0.29, "Zr": -2.32}, "charges_of_unlike_sites_e": {"Mg1": -0.92, "Mg2": -1.0, "Mg3": 0.75}, "mean_basin_volumes_Å3": {"Sc": 18.0, "Mg": 22.3, "Zr": 45.8}}, "ground_state": {"method": "r²SCAN", "program": "our DFT code", "energy_above_hull_meV_per_atom": 33, "magnetic_order": "antiferromagnetic", "kind_of_order_is_decided_in_this_method": false}, "notes_on_the_results": {"notes": ["The remaining notes are on the crystal's structure and ground state.", "The magnetic order is undecided, since the lowest states are too close to rank with confidence. DFT often gives a metal weak moments that the real one lacks, so this one's may not be real."]}, "run_times": {"this_property": ["Our DFT code, r²SCAN single point with Bader charges (10 atoms, 392 k-points, spin-polarised): 45 s on 16 vCPUs (AMD EPYC)."]}}